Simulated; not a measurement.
{"formula": "Ag2InAlSe4", "space_group": "I-4", "property": "point defect", "of": {"defect": "Ag on In's site"}, "method": {"name": "r²SCAN+rVV10 supercell at one k-point, searched from several starting structures in PBEsol, corrected for its size, and set against HSE06's band edges", "program": "VASP 6.6.1, with our DFT code for the band edges and the permittivity, and pydefect 0.10.1 for the correction", "known_error": "This sort of defect wasn't checked systematically, but donors' levels deeper than 0.1 eV were 0.4 eV from measured ones on average, and anion vacancies' 0.6 eV; formation energies were 0.5 eV off for Schottky and Frenkel pairs, nearly all in halides, and a like calculation of neutral oxygen vacancies was 0.8 eV off."}, "notes": ["Charges from +4 to −4 were calculated, in a supercell of 48 atoms whose images lie 11.1 Å apart. There, at one mean-value k-point, away from Γ, VASP relaxed 25 defect structures with PBEsol, and then, with r²SCAN+rVV10, the best at each charge that the defect held. A relaxation stops, often at its first step in the second functional, once it is predicted to gain under 4 meV more in the first or 8 meV in the second, and that gain is counted. One that runs out of steps may have up to 50 meV left. The size correction (after Kumagai and Oba) uses a static permittivity of 9.6 to 9.7 by axis.", "Where Ag has a partly filled d or f shell, its levels are less sure, since r²SCAN misplaces such a shell.", "Each charge's spin was chosen in PBEsol, at a k-point that splits degenerate levels, so a higher one may be the true one. Only the nearest neighbours are listed, so longer bonds may be left out.", "The remaining notes are on the crystal's structure and ground state.", "r²SCAN+rVV10 puts Cu's and Ag's filled d levels too high, so such a compound's gap is typically 0.6 to 1.1 eV too narrow, and can close."], "caution": "Some of these results are doubtful; see the notes after them.", "structure": {"cell": {"a": 6.051, "c": 11.316}, "sites": [["Ag", "2a", 0, 0, 0], ["Ag", "2c", 0, 0.5, 0.25], ["In", "2b", 0, 0, 0.5], ["Al", "2d", 0, 0.5, 0.75], ["Se", "8g", 0.2292, 0.2652, 0.632]], "relaxed_in": "r²SCAN+rVV10", "starting_structure": "a calculated one from the Materials Project"}, "values": {"host_band_gap_eV": 1.61, "stable_charges": [0, -1, -2], "further_charges_may_be_stable": true, "transition_levels": [{"charges": "0/-1", "above_valence_band_eV": null, "below_conduction_band_eV": null}, {"charges": "-1/-2", "above_valence_band_eV": 1.19, "below_conduction_band_eV": 0.42}], "formation_energy_with_fermi_level_at_valence_band_top_eV": {"0": null, "-1": 1.82, "-2": 3.01}, "formation_energy_with_fermi_level_in_mid_gap_eV": 1.02, "growth_for_these_energies": {"favours_the_defect": "most", "chemical_potentials_from_elements_at_0_K_eV": {"Ag": -0.16, "In": -1.73}, "in_equilibrium_with": ["solid AgAlSe₂ from the Materials Project", "solid AgSe₂ (structure by analogy)", "solid Ag₂Se from the Materials Project"]}, "opposite_growth": {"chemical_potentials_from_elements_at_0_K_eV": {"Ag": 0.0, "In": -0.82}, "in_equilibrium_with": ["elemental Ag", "solid AgAlSe₂ from the Materials Project", "solid AgIn₃Se₅ (structure by analogy)"], "adds_to_formation_energy_eV": 0.75}, "unpaired_electrons": {"0": 2, "-1": 1, "-2": 0}}, "ground_state": {"method": "r²SCAN+rVV10", "program": "our DFT code", "energy_above_hull_meV_per_atom": 1, "magnetic_order": "none"}, "notes_on_the_results": {"notes": ["Aligned by the mean electrostatic potential, HSE06's valence-band top lies 0.38 eV below r²SCAN+rVV10's, and its conduction-band bottom 0.21 eV above r²SCAN+rVV10's, whose gap is 1.01 eV with the supercell's settings. Unless it is said below, a deep level stays put while those edges move, so its depth changes by that edge's shift.", "No positive state was found to be stable in the gap (though the crossing (+1/0) lies only 0.48 eV inside the valence band). It isn't clear whether one of its orbitals shifts with a band edge from r²SCAN to HSE06, which leaves its acceptor level (between 0.32 and 0.70 eV above the valence-band top) unsettled.", "At a charge of −2, it has 4 Se at 2.61 Å, where In had 4 Se at 2.59 Å. At a charge of −1, with one unpaired electron and 47% of the atoms' spin on three Se and one Ag, it has 4 Se at 2.60 Å, where In had 4 Se at 2.59 Å. At a charge of 0, with two unpaired electrons and 46% of the atoms' spin on one Ag and four Se, it has 4 Se at 2.58 to 2.60 Å, where In had 4 Se at 2.59 Å.", "At a charge of 0 the defect can capture an electron from the conduction-band bottom, which frees 0.91 eV. Its luminescence isn't settled, since its level (0/−1) turns on whether one of its orbitals moves with a band edge, which is in doubt, so these numbers are only for information. The atoms then move, by 2.0 amu^½ Å in mass-weighted distance, and give 0.09 eV to phonons, so the emission peaks at 0.81 eV. Of that relaxation, 0.05 eV is the correction for the cell's size, mostly for the ions' polarisation beyond it. The motion and its forces are only those within the cell. They relax too little within the cell for the phonons' energy to be told from noise, but by a classical estimate the band is 0.16 eV wide at half its height at 300 K. As it came, that energy is 28 meV, for a Huang–Rhys factor of 3.3, which is only for information. The two states' parabolas cross 1.8 eV up, which is the classical barrier to capture without light. Any error in HSE06's gap passes into these energies.", "These further numbers aren't settled. At a charge of −1 the search for a trapped hole found one that is bound by 1.16 eV, but only 21% of it lies on its leading atom. The distortion that traps the hole costs 0.12 eV, so that its light would peak at 0.32 eV.", "These numbers aren't settled, and are only for information. With the Fermi level at the valence-band top, the formation energy came out at 1.60 eV at a charge of +1 and 1.12 eV at 0. Counted from the valence-band top, the runs put the level (0/−1) at 0.70 eV.", "With the Fermi level at the valence-band top, the formation energy is 3.94 eV at a charge of +4, 3.03 eV at +3 and 2.38 eV at +2. By these runs those charges are never stable, and in a larger cell the defect may not keep them.", "With the Fermi level less than 0.10 eV below the conduction-band bottom its energy is below zero, so it would form until it had pushed the Fermi level back."]}, "run_times": {"this_property": ["Our DFT code, r²SCAN single point, 2 runs (8 atoms): 12 s (200 k-points) and 14 s (4×4×4 k-mesh) on 4 vCPUs.", "Our DFT code, r²SCAN single point with band energies, 3 runs (8 atoms): from 7 s (5×5×5 k-mesh, bands at 4 k-points) to 13 s (4×4×4 k-mesh, bands at 3 k-points) on 4 vCPUs, summing to 31 s.", "Our DFT code, HSE06 single point with band energies (8 atoms, 75 k-points, bands at 2 k-points): 43 s on 16 vCPUs (AMD EPYC).", "Our DFT code, r²SCAN DFPT Γ-point phonons, permittivity and Born charges with their ground state (8 atoms, 5×5×5 k-mesh, 8×8×8 k-mesh for the density and further k-points of its own for the field's response): 3.4 min on 4 vCPUs (AMD EPYC).", "pydefect, finite-size charge corrections, 33 runs: 2 to 3 s each on 4 vCPUs, summing to 67 s.", "Its runs, timed or not, include those on the perfect crystal, and any on an element, but not those behind its hull of competing phases."]}}